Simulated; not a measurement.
{"formula": "YRuSi2", "space_group": "Pnma", "property": "optical response and colour of a metal", "method": {"name": "r²SCAN", "program": "dft", "known_error": "In our tests on 21 metals, its reflectance near 633 nm missed the measured one by 4 percentage points in the median, but by 19 to 28 in copper, TiN and AuAl₂, and in an earlier test by 38 in VN."}, "notes": ["The spectrum is that of independent particles, without local fields or spin–orbit coupling. The free electrons' damping isn't calculated, but taken as 0.1 eV. The transitions between bands are smeared by 0.1 eV, and their lifetimes, which would smooth peaks and dips, are left out.", "A reflectance is a flat surface's at normal incidence, and the colour is that of its mirror reflection in daylight. They and ε are means over polarisations. The film is free-standing and has that mean ε, and the sunlight is AM1.5G. The sphere is far smaller than the wavelength, and a value for a range is a mean over photon energy.", "The lowest plasmon is taken as the first energy at which ε₁ rises through zero with an ε₂ under 2, or under 5 if that zero is sharp. The strongest peak of energy loss can lie far higher. Over 8 eV ε₁ often grazes zero, so the plasmon can be many eV wide, and another zero could have counted. Its energy hasn't been tested against measurement."], "structure": {"cell": {"a": 7.013, "b": 3.978, "c": 9.952}, "sites": [["Y", "4c", 0.1491, 0.25, 0.1246], ["Ru", "4c", 0.4869, 0.25, 0.8883], ["Si", "4c", 0.1525, 0.25, 0.8166], ["Si", "4c", 0.194, 0.25, 0.425]], "relaxed_in": "r²SCAN", "starting_structure": "a calculated one from the Alexandria database"}, "values": {"unscreened_plasma_energy_of_free_electrons_eV": 2.72, "least_unscreened_plasma_energy_over_polarisations_eV": 1.94, "polarisation_of_plasmon_and_onset": "along a", "lowest_plasmon_eV": 18.24, "interband_onset_eV": null, "reflectance_percent": {"450 nm": 41, "550 nm": 47, "633 nm": 51, "650 nm": 51}, "permittivity_at_633_nm": {"ε1": -0.15, "ε2": 16}, "interband_ε2": {"0.5 eV": 54, "0.75 eV": 48, "1 eV": 37, "1.25 eV": 33, "1.5 eV": 25, "2 eV": 16, "3 eV": 11, "5 eV": 9.3}, "plasmonic_quality_−ε1/ε2_at_633_nm": 0.01, "colour_CIELAB": {"L*": 74, "a*": 1, "b*": 6, "C*": 6}, "sunlight_absorbed_by_an_opaque_piece_percent": 46, "daylight_through_a_10_nm_film_percent": 31, "width_of_hyperbolic_range_eV": 0.0, "absorption_of_a_small_sphere_in_water_um2_per_um3": {"400 to 700 nm": 17, "700 to 1350 nm": 5.4}, "mean_interband_ε2_from_800_to_2500_nm": 39}, "ground_state": {"method": "r²SCAN", "program": "dft", "energy_above_hull_meV_per_atom": 31, "magnetic_order": "none"}, "notes_on_the_results": {"notes": ["The free electrons' plasma energy is 2.72 eV (3.2 along a, 2.8 along b and 1.9 along c). The plasmon is given for light polarised along a, where the crystal conducts best. That polarisation's ε₁ first rises through zero at 0.60 eV, but with an ε₂ of 46 that is too damped to count as a plasmon. The lowest zero that is sharp, or has little loss, is the plasmon at 18.24 eV.", "For light polarised along a, the ε₂ of the transitions between bands is already over 1 at 0.3 eV, the lowest energy that is looked at, so no onset is given. A clear window, in which it stays under 1 just above the plasmon, is looked for only where the plasmon lies under 5 eV.", "At 633 nm, by axis, ε is 0.91 + 20i along a, −2.3 + 15i along b and 0.98 + 14i along c. Depending on the polarisation, it reflects 53% along a, 53% along b and 47% along c, a contrast of 6 points.", "The absorption of a small sphere of it in water has no strong, clear peak between 0.5 and 5 eV, but rises to 46 μm² per μm³ by 5 eV. The sphere's plasmon needs ε₁ near −3.5 and a small ε₂.", "From 6.26 eV to 7.46 eV, ε₁ is negative for one polarisation and positive for another, and that is the widest of several such stretches. But to count as hyperbolic it has to be larger in size than ε₂ in both, and no such range is 0.05 eV wide. Within that stretch it comes nearest at 6.96 eV, where ε is −1.2 + 8.7i along a, −0.79 + 7.6i along b and 0.68 + 7.1i along c.", "The remaining notes are on the crystal's structure and ground state.", "The crystal lies 31 meV per atom above another structure of this formula, one built by analogy with a form of CeRuSi₂, in space group P2_1/m."]}, "run_times": {"this_property": ["r²SCAN single point with independent-particle optics (16 atoms, 240 k-points, 120-point k-mesh for the optics, 194 bands, k·p interpolation between the k-points): 42 s on 16 vCPUs (Intel Xeon)."]}}